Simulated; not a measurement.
{"formula": "Ba3OTe2", "space_group": "Pnma", "property": "spin–orbit splittings at the band edges", "method": {"name": "r²SCAN with spin–orbit coupling", "program": "dft", "known_error": "In our tests on 11 semiconductors with no atom heavier than tellurium, r²SCAN's split-off energies were typically 5% under the measured ones (in Carrier and Wei, arXiv:cond-mat/0403409), while its gaps are usually too narrow, and its spin splittings have had only one test against measurement (Sakano et al., arXiv:1205.3005)."}, "notes": ["The bands, and so the gap, were made self-consistent with spin–orbit coupling, with no atom moved.", "The crystal has an inversion, which with time reversal keeps every level twofold, so no band's spins are split.", "The remaining notes are on the crystal's structure and ground state.", "The gap in r²SCAN+rVV10 is typically 20 to 30% too narrow, by our tests.", "With spin–orbit coupling a gap in r²SCAN+rVV10 is usually too narrow, so it needn't be nearer the real one than the gap without."], "caution": "The crystal's structure or ground state is in some doubt; see the notes after the results.", "structure": {"cell": {"a": 9.733, "b": 4.755, "c": 18.842}, "sites": [["Ba", "4c", 0.0188, 0.25, 0.1045], ["Ba", "4c", 0.1441, 0.25, 0.573], ["Ba", "4c", 0.3225, 0.25, 0.7631], ["O", "4c", 0.3669, 0.25, 0.6333], ["Te", "4c", 0.249, 0.25, 0.9523], ["Te", "4c", 0.4201, 0.25, 0.2118]], "relaxed_in": "r²SCAN+rVV10", "starting_structure": "a calculated one from the Alexandria database"}, "values": {"r²SCAN_gap_without_the_coupling_eV": 2.07, "r²SCAN_gap_with_the_coupling_eV": 1.92, "valence_top_at": "Γ", "conduction_bottom_at": "Γ", "valence_spin_splitting_meV": 0, "valence_spin_splitting_coefficient_α_eV_Å": 0, "conduction_spin_splitting_meV": 0, "conduction_spin_splitting_coefficient_α_eV_Å": 0}, "ground_state": {"method": "r²SCAN+rVV10", "program": "dft", "energy_above_hull_meV_per_atom": 47, "magnetic_order": "none"}, "notes_on_the_results": {"notes": ["Without the coupling, neither edge is a threefold level that lies clear of the other bands, so no split-off energy is given.", "The remaining notes are on the crystal's structure and ground state.", "The ground state's band edges weren't searched for again with spin–orbit coupling, so its gap with that may be too wide."]}, "run_times": {"this_property": ["r²SCAN single point (24 atoms, 12 k-points): 21 s on 4 vCPUs (Intel Xeon 6975P-C).", "r²SCAN single point (24 atoms, 40 k-points): 15 s on 16 vCPUs (AMD EPYC).", "r²SCAN single point with band energies (24 atoms, 12 k-points, bands at 36 k-points): 17 s on 16 vCPUs (AMD EPYC).", "r²SCAN single point with band energies (24 atoms, 12 k-points, bands at 4 k-points): 23 s on 4 vCPUs (AMD EPYC 9R14).", "r²SCAN+SOC single point with band energies (24 atoms, 12 k-points, with a search for the band edges over many further k-points): 35 s on 16 vCPUs (AMD EPYC).", "Together these used 21 vCPU-minutes."]}}